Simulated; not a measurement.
{"formula": "CaTi2O4", "space_group": "Cmcm", "property": "a calculation that gave no result", "of": {"calculation": "a core-hole calculation", "settings": {"element": "Ca", "functional": "hse06"}}, "method": {"name": "a core-hole calculation in HSE06, for the crystal as relaxed in r²SCAN+U (U = 1.4 eV on Ti)", "program": "dft"}, "notes": ["The remaining notes are on the crystal's structure and ground state.", "r²SCAN+U can choose the wrong magnetic order, or give one to a crystal that really has none.", "A U can give moments to a compound with one d electron that really has none, as it does the metal SrVO₃, and VO₂, whose ions really pair."], "caution": "The crystal's structure or ground state is in some doubt; see the notes after the results.", "structure": {"cell": {"a": 3.094, "b": 10.025, "c": 9.986}, "sites": [["Ca", "4c", 0, 0.1142, 0.25], ["Ti", "8f", 0, 0.368, 0.0678], ["O", "4a", 0, 0, 0], ["O", "4c", 0, 0.4408, 0.25], ["O", "8f", 0, 0.2722, 0.6072]], "relaxed_in": "r²SCAN+U (U = 1.4 eV on Ti)", "starting_structure": "a measured one from the Crystallography Open Database"}, "ground_state": {"method": "r²SCAN+U", "program": "dft", "energy_above_hull_meV_per_atom": 0, "magnetic_order": "antiferromagnetic"}, "notes_on_the_results": {"notes": ["The electrons did not reach self-consistency.", "The remaining notes are on the crystal's structure and ground state.", "Only estimates put some other structures of this formula higher, so one may still be lower. They rest on stored DFT results in the DFT code's r²SCAN+U+rVV10, shifted by a fit to the scale of the DFT code's r²SCAN+U. Only the shift depends on structures that a learned potential relaxed.", "The lowest calculated mixture of competing phases rests on the fitted energy of Ti, with which that metal's compounds are usually off by 0.1 eV for each of its atoms, and seldom by over 0.3. Alloys and other metal-rich compounds of Ti are left out in r²SCAN+U, and one of them might lower the mixture."]}, "run_times": {"this_calculation": ["HSE06 single point (28 atoms, 36 k-points, spin-polarised): 9.1 min on 16 vCPUs (AMD EPYC).", "PBEsol+U DFPT permittivity and Born charges with their ground state (28 atoms, 60 k-points, 144-point k-mesh for the field's response in a reduced basis, spin-polarised): 7.1 min on 16 vCPUs (AMD EPYC).", "pydefect, image-charge correction: 1 s on 4 vCPUs (AMD EPYC).", "HSE06 ΔSCF core-level binding energy from a ground state and a core-hole run, with its SCF unconverged (84 atoms, 12 k-points, spin-polarised): 29 min on 32 vCPUs (Intel Xeon).", "Together these used 20 vCPU-hours."]}}